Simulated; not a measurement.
{"formula": "Ca8Bi5I", "space_group": "I-4", "property": "relaxed structure and formation energy", "method": {"name": "r²SCAN+rVV10", "program": "dft"}, "notes": ["A learned potential took the relaxation's first steps, and DFT finished it. No distortion of lower symmetry was looked for, except any that an order of spins or orbitals brings, so the crystal may be unstable against one.", "The values with spin–orbit coupling rest on a further run, with no atom moved. All the others leave it out. In our tests on four compounds of Pb, formation energies lay 0.12 eV per atom below measured enthalpies on average without the coupling, and 0.03 below with it.", "The hull is built from a list of measured and predicted phases of these elements, in the same method. Most of those were relaxed by a learned potential and then loosely by DFT, which in a few left the potential's cell as it was.", "Without spin–orbit coupling, which lowers free atoms of Tl, Pb, Bi and Po, the cohesive energy is too high.", "A label such as Ca1 counts that element's sites, in the structure's order.", "The formation energy is relative to fcc Ca, rhombohedral Bi and solid I₂.", "Our list of phases has no other structure of this formula, so none was compared.", "Its two gaps alone don't show whether spin–orbit coupling has inverted the bands.", "Without spin–orbit coupling, the gap in r²SCAN+rVV10 of a compound of Pb, Bi or Po can be far wider than the real one, as it is in PbTe and Bi₂Te₃.", "With spin–orbit coupling a gap in r²SCAN+rVV10 is usually too narrow, unless the bands are inverted, so it needn't be nearer the real one than the gap without."], "values": {"formation_energy_eV_per_atom": -1.169, "energy_above_hull_meV_per_atom": 0, "cohesive_energy_eV_per_atom": 3.45, "band_gap_eV": 1.3, "gap_is_direct": true, "least_direct_gap_eV": 1.3, "density_g_per_cm3": 5.56, "volume_Å3_per_atom": 31.86, "magnetic_order": "none", "formation_energy_with_spin_orbit_eV_per_atom": -1.144, "band_gap_with_spin_orbit_eV": 0.86, "least_direct_gap_with_spin_orbit_eV": 0.86, "dimensions_of_bonding": 3, "is_polar": false, "nearest_neighbours_Å": {"Ca–Bi": 3.15, "Ca–I": 3.33}, "neighbours": {"Ca1": "5 Bi at 3.20 to 3.43 Å, 1 I at 3.33 Å and 3 Ca (1 at 3.50, 1 at 3.59 and 1 at 3.83 Å)", "Ca2": "5 Bi at 3.15 to 3.50 Å, 3 Ca (1 at 3.59 and 2 at 3.83 Å) and 1 I at 3.62 Å", "Bi1": "8 Ca (4 at 3.20 and 4 at 3.37 Å)", "Bi2": "8 Ca at 3.15 to 3.50 Å", "I": "8 Ca (4 at 3.33 and 4 at 3.62 Å)"}, "lowest_mixture_of_other_formulas": [{"formula": "Ca3Bi2", "space_group": "Pnma", "share_of_atoms": 0.833, "formation_energy_eV_per_atom": -1.056, "structure_is_from": "our own calculations"}, {"formula": "Ca3BiI3", "space_group": "I4_132", "share_of_atoms": 0.167, "formation_energy_eV_per_atom": -1.596, "structure_is_by_analogy": true}], "energy_above_that_mixture_meV_per_atom": -23}, "structure": {"cell": {"a": 9.622, "c": 9.635}, "sites": [["Ca", "8g", 0.0745, 0.1658, 0.2993], ["Ca", "8g", 0.0769, 0.3163, 0.9314], ["Bi", "2a", 0, 0, 0], ["Bi", "8g", 0.132, 0.2495, 0.6159], ["I", "2c", 0, 0.5, 0.25]], "relaxed_in": "r²SCAN+rVV10", "before_relaxation": {"source": "a calculated one from the Alexandria database", "space_group": "I-4", "cell": {"a": 9.731, "c": 9.755}, "sites": [["Ca", "8g", 0.074, 0.1665, 0.2989], ["Ca", "8g", 0.0769, 0.316, 0.9301], ["Bi", "2a", 0, 0, 0], ["Bi", "8g", 0.1322, 0.2493, 0.6153], ["I", "2c", 0, 0.5, 0.25]]}}, "notes_on_the_results": {"notes": ["The relaxed crystal is itself among the listed phases, one from Alexandria.", "No moments survive from a start with parallel spins.", "The band gap is direct, at Γ."], "on_the_method": {"known_error": "On compounds with a large volume per atom in our tests, it missed measured formation enthalpies by 0.06 eV per atom and volumes by 1.7% on average. Its competing phases and elements may have used any of our builds. Put on one zero, their energies agreed within 0.13 meV per atom in nine of ten, but about one magnetic run in fifty ended in another state."}}, "run_times": {"relaxation_and_ground_state": ["The learned potential PET-MAD, first guess at the structure, which DFT may not use (14 atoms): 14 s on 4 vCPUs (AMD EPYC).", "r²SCAN+rVV10 single point, 3 runs (14 atoms): from 12 s (16 k-points) to 37 s (3×3×3 k-mesh, spin-polarised) on 4 vCPUs (Intel Xeon), summing to 85 s.", "r²SCAN+rVV10 relaxation (14 atoms, 3×3×3 k-mesh, 4 steps): 6 s on 16 vCPUs (AMD EPYC).", "r²SCAN+rVV10 single point with band energies (14 atoms, 3×3×3 k-mesh, bands at 34 k-points): 8 s on 16 vCPUs (AMD EPYC).", "r²SCAN+rVV10 single point with band energies (14 atoms, 3×3×3 k-mesh, bands at 9 k-points): 10 s on 4 vCPUs (AMD EPYC).", "r²SCAN+rVV10+SOC single point with band energies, 2 runs (14 atoms, 16 k-points): 18 s (bands at 9 k-points) and 18 s (with a search for the band edges over many further k-points) on 16 vCPUs.", "Together these used 21 vCPU-minutes."]}}